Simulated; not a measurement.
{"formula": "Zn4MnSe5", "space_group": "Cm", "property": "electronic permittivity and Born charges", "method": {"name": "HSE06 perturbation theory, with the ions held, on the structure from r²SCAN, in its magnetic order and averaged over that order's domains", "program": "dft", "known_error": "In our tests of HSE06 on 15 magnetic insulators, beside four in which it gave no value or didn't finish, the electronic permittivity was typically 6% from the measured one, and no crystal's mean error was much over 10%, except in two compounds of Eu, whose values were 20 and 51% too high."}, "notes": ["The indices and the reflectance, at normal incidence, hold well below the gap and above the vibrations, and the polarisability is by Clausius and Mossotti's relation. A single permittivity is a mean over directions, and the single index and the reflectance follow from the mean electronic permittivity. The principal indices are listed lowest first, and the birefringence is their spread.", "Tensors have x along a and y in the plane of a and b, and a Born tensor is that of the atom at its site's listed position, with a row for each direction of the field. An element's sites are numbered in the structure's order.", "The structure's stability wasn't tested in HSE06.", "The remaining notes are on the crystal's structure and ground state.", "r²SCAN can choose the wrong magnetic order, or give one to a crystal that really has none."], "caution": "Some of these results are doubtful; see the notes after them.", "values": {"electronic_permittivity": 5.9, "refractive_index": 2.43, "principal_refractive_indices": [2.425, 2.431, 2.431], "birefringence": 0.006, "reflectance_below_the_gap": 0.174, "electronic_polarisability_Å3_per_formula_unit": 34.3, "electronic_permittivity_tensor": [[5.88, 0, 0.01], [0, 5.91, 0], [0.01, 0, 5.91]], "born_charges_e": [{"site": "Zn1", "mean": 2.07, "tensor": [[2.04, 0, 0.04], [0, 2.08, 0], [-0.03, 0, 2.08]]}, {"site": "Zn2", "mean": 2.06, "tensor": [[2.06, 0, 0.01], [0, 2.08, 0], [0.03, 0, 2.04]]}, {"site": "Zn3", "mean": 2.06, "tensor": [[2.1, 0, -0.01], [0, 2.06, 0], [-0.05, 0, 2.02]]}, {"site": "Zn4", "mean": 2.06, "tensor": [[2.05, 0, -0.05], [0, 2.07, 0], [0.04, 0, 2.08]]}, {"site": "Mn", "mean": 1.87, "tensor": [[1.87, 0, 0.04], [0, 1.79, 0], [0.04, 0, 1.95]]}, {"site": "Se1", "mean": -2.04, "tensor": [[-1.99, 0, 0], [0, -2.04, 0], [-0.02, 0, -2.08]]}, {"site": "Se2", "mean": -1.99, "tensor": [[-2.02, 0, -0.01], [0, -1.9, 0], [-0.01, 0, -2.04]]}, {"site": "Se3", "mean": -2.04, "tensor": [[-2.04, 0, -0.04], [0, -2.05, 0], [0.02, 0, -2.02]]}, {"site": "Se4", "mean": -2.04, "tensor": [[-2.07, 0, 0.04], [0, -2.07, 0], [0, 0, -1.99]]}, {"site": "Se5", "mean": -2.02, "tensor": [[-2.01, 0, -0.02], [0, -2.03, 0], [-0.02, 0, -2.04]]}]}, "structure": {"cell": {"a": 13.385, "b": 4.019, "c": 9.894, "beta": 119.38}, "sites": [["Zn", "2a", 0, 0, 0], ["Zn", "2a", 0.1997, 0, 0.796], ["Zn", "2a", 0.4029, 0, 0.6061], ["Zn", "2a", 0.6043, 0, 0.4028], ["Mn", "2a", 0.8019, 0, 0.2009], ["Se", "2a", 0.0069, 0, 0.2525], ["Se", "2a", 0.1967, 0, 0.0423], ["Se", "2a", 0.4002, 0, 0.8525], ["Se", "2a", 0.6002, 0, 0.6486], ["Se", "2a", 0.8041, 0, 0.4582]], "relaxed_in": "r²SCAN", "starting_structure": "a calculated one from the Materials Project"}, "ground_state": {"method": "r²SCAN", "program": "dft", "energy_above_hull_meV_per_atom": 7, "magnetic_order": "antiferromagnetic"}, "notes_on_the_results": {"notes": ["Those differ slightly, which adds to the error of any difference between the runs, and can by itself fail a check.", "The field's first k-mesh was too coarse, so HSE06's response is from a finer one.", "The remaining notes are on the crystal's structure and ground state.", "Without a U, the gap in r²SCAN of a compound with moments on an open d shell can be several times too narrow."]}, "run_times": {"this_property": ["HSE06 single point (20 atoms, 12 k-points, spin-polarised): 77 s on 16 vCPUs (AMD EPYC).", "HSE06 DFPT permittivity and Born charges with their ground state (20 atoms, 12 k-points, spin-polarised): 37 min on 32 vCPUs (AMD EPYC).", "PBEsol+U single point, 2 runs (20 atoms, spin-polarised): 22 s (36 k-points) and 30 s (80 k-points) on 16 vCPUs (AMD EPYC).", "PBEsol+U single point with band energies, 2 runs (20 atoms, 80 k-points, spin-polarised): 37 s (bands at 7 k-points) and 81 s (bands at 92 k-points) on 16 vCPUs (AMD EPYC).", "PBEsol+U DFPT permittivity and Born charges with their ground state (20 atoms, 12 k-points, spin-polarised): 3.2 min on 16 vCPUs (AMD EPYC).", "PBEsol+U DFPT permittivity and Born charges with their ground state (20 atoms, 60 k-points, 120-point k-mesh for the density and further k-points of its own for the field's response, spin-polarised): 7.1 min on 32 vCPUs (AMD EPYC).", "HSE06 DFPT permittivity and Born charges with their ground state (20 atoms, 48 k-points, further k-points of its own for the field's response, spin-polarised): 59 min on 32 vCPUs (AMD EPYC).", "Together these used 57 vCPU-hours."]}}